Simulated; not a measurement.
{"what": "The passage of one CH₄ molecule from the gas through graphene with a 16-atom hole (four rings, fused as in pyrene) whose 10 rim atoms each carry one F.", "series": ["Gases through graphene with a 16-atom hole (four rings, fused as in pyrene) whose 10 rim atoms each carry one F (the gas changes)", "CH₄ through openings in graphene (the opening changes)"], "method": "Plane-wave PAW DFT in VASP 6.6.1, with Gaussian smearing of 0.05 eV, and a correction of the energy for the cell's dipole. Structures, and every value that names no other method, are from r²SCAN+rVV10 on a shifted 2×2 k-mesh, at its own lattice constant. Structures, paths and vibrations are on quicker settings (450 eV, coarser grids and softer datasets), and the values under energies are single points at 500 eV. At each minimum and top the next lower total moment was tried too. So was the next higher, if the free guest and the empty sheet have that much, if moments were opposed, or if the gap for turning a spin was under 1.2 eV. Where a low-lying state had two or more unpaired electrons on separate atoms, one start with those opposed was tried as well. The values of HSE06+D3(BJ), rev-vdW-DF2, RPBE+D3(0) are single points at those structures, from r²SCAN+rVV10's lowest spin state and any of another total within 0.4 eV, and not their own minima or saddles. D3 is added by the library dftd3, with no three-body term. Each value under energies includes the change that r²SCAN+rVV10 gave on a shifted 4×4 k-mesh. The periodic cell is neutral, with one guest, and the sheet free-standing, with no substrate or field. Spin is collinear, with no spin–orbit coupling. Energies are static, with no zero-point or thermal terms, except where they say so.", "search": "The learned potential PET-MAD-S 1.6 proposed the structures. It relaxed the gas from 36 random places and turns within the sheet, each at a fixed height and within 3.1 Å of the defect's middle, and from ten above it. From 2 of the lowest of those in which the gas and the sheet stayed whole, it pulled the gas out to both sides, which gave 2 whole ways through. r²SCAN+rVV10 followed the lowest from end to end, by our own optimiser: each image was relaxed across the path, with a spring to its proposed place, and the saddles of any highest humps were then converged with no spring. A saddle's order was tested only in the gas's own vibrations. Minima were relaxed in r²SCAN+rVV10 with every atom free and the cell fixed. No way was tried on which the gas comes out in pieces or changes atoms with the sheet, and reactions weren't searched for, so a lower route or minimum may exist.", "lab_check": "This kind missed four of its five marks against measurements, in r²SCAN+rVV10, one of them only for want of two rates. The barriers out of bilayer silica's cage for Ar, Kr and Xe are 1% under, 11% over and 22% over those that we infer from release temperatures on Ru (Zhong et al., Adv. Funct. Mater. 29, 1806583), so their rise from Ar to Xe is 57% too steep. Ten wells on graphene are 19% deeper in all than values scaled from graphite's, and neon's twice as deep. Three wells' heights are within 4%. Of twelve measured limits on rates through perfect sheets, ten are met, and for two we have no rate. We found no measured barrier for a known vacancy, boundary or hole, so those are unchecked.", "known_errors": "The search can miss a lower path or minimum. Eight random cases were searched again, harder and from another seed: seven gave the same within 2 meV, and one a top 16% higher. In cells 1.8 times as large, three cases on graphene and h-BN had tops and wells within 7%. The other functionals are at the main one's lattice constant, so part of their spread is strain. In graphene and h-BN, RPBE gains about 0.8 eV for each Å by which the sheet's bonds lengthen in all, which can be most of a low barrier, and rev-vdW-DF2 a third of that. On the chalcogenides that turns the relaxations' noise into up to 0.01 eV, or all of helium's well. ", "definitions": "Energies count from the free, relaxed gas and the empty sheet, unless they say otherwise. The path runs from above the sheet to below it. A height is that of the gas's centre of mass over the sheet's middle plane, as that lies about the opening. A well is a minimum in which the gas is whole, and none of its atoms lies within 1.2 times their covalent radii's sum of one of the sheet's. A minimum that fails that test counts as bonded, but for a noble gas's. The energy that is simply called the well's is that of the lowest before the path's first hump, or where the faces are alike, of any deeper one after its last, whose mirror image would come first. One within the opening is any between the first and last humps, and can lie outside the sheet. The contacts are the shortest, and the tightest for the atoms' covalent radii, and needn't be whole shells. An element's widening is the mean move, away from the gas and within the sheet's plane, of its atom that is nearest to the gas and any up to 0.3 Å further.", "empty_sheet": {"cell": "C112F10", "lattice_constant_A": 2.456, "faces_are_alike": true, "widest_straight_channel_radius_to_the_nuclei_A": 2.82, "buckling_A": 1.07, "cell_moment_muB": {"HSE06+D3(BJ)": 0.95, "rev-vdW-DF2": 0.0, "RPBE+D3(0)": 0.02}, "about_the_moments": "On so coarse a k-mesh a hybrid can give a sheet with little or no gap a false moment.", "about": "This is the lowest form that was found from starts near the plain cut. One whose atoms have hopped to other sites could be lower.", "largest_move_as_the_opening_relaxed_A": 1.67}, "free_gas": {"bonds_A": ["C–H 1.090", "C–H 1.090", "C–H 1.090", "C–H 1.090"], "moment_muB": 0}, "outcome": "In r²SCAN+rVV10 the top lies under the free gas, so it's a barrier only to a molecule that has settled in a well.", "energies": {"well_over_the_free_gas_eV": {"r²SCAN+rVV10": -0.173, "HSE06+D3(BJ)": -0.125, "rev-vdW-DF2": -0.145, "RPBE+D3(0)": -0.137}, "well_after_the_top_over_the_free_gas_eV": {"r²SCAN+rVV10": -0.172, "HSE06+D3(BJ)": -0.119, "rev-vdW-DF2": -0.145, "RPBE+D3(0)": -0.138}}, "the_gas's_vibrations_per_cm": {"about": "Harmonic, with the sheet held still, and negative where imaginary. Those under about 100 are within the noise.", "free": [1318, 1319, 1320, 1554, 1557, 3023, 3142, 3143, 3145], "at_the_top": [-20, 107, 132, 182, 225, 1312, 1317, 1319, 1550, 1553, 3055, 3157, 3163, 3235], "along_the_path": -117}, "what_zero_point_energy_would_add_to_the_top_eV": 0.052, "well_before_the_top": {"height_A": 1.33, "from_the_axis_A": 0.79, "own_bonds_A": ["C–H 1.091", "C–H 1.089", "C–H 1.090", "C–H 1.090"], "closest_contacts_A": ["C to F 3.14", "C to F 3.16", "C to F 3.17", "H to F 2.84", "H to F 2.84", "H to F 2.84"], "bader_charge_e": 0.02, "largest_move_of_a_sheet_atom_A": 0.01, "cell_moment_muB": {"HSE06+D3(BJ)": 0.95, "rev-vdW-DF2": 0.0, "RPBE+D3(0)": 0.01}, "about_the_moments": "On so coarse a k-mesh a hybrid can give a sheet with little or no gap a false moment."}, "well_after_the_top": {"height_A": -1.33, "from_the_axis_A": 0.78, "own_bonds_A": ["C–H 1.091", "C–H 1.089", "C–H 1.090", "C–H 1.089"], "closest_contacts_A": ["C to F 3.15", "C to F 3.16", "C to F 3.16", "H to F 2.85", "H to F 2.86", "H to F 2.88"], "bader_charge_e": 0.02, "largest_move_of_a_sheet_atom_A": 0.02, "cell_moment_muB": {"r²SCAN+rVV10": 0.03, "HSE06+D3(BJ)": 0.88, "rev-vdW-DF2": 0.0, "RPBE+D3(0)": 0.0}, "about_the_moments": "On so coarse a k-mesh a hybrid can give a sheet with little or no gap a false moment."}, "top_of_the_path": {"height_A": -0.11, "from_the_axis_A": 0.17, "own_bonds_A": ["C–H 1.082", "C–H 1.089", "C–H 1.088", "C–H 1.088"], "closest_contacts_A": ["H to F 2.15", "C to F 2.85", "H to F 2.44", "H to F 2.47", "C to F 2.97", "H to F 2.52"], "bader_charge_e": 0.03, "widening_A": {"F": 0.04}, "largest_move_of_a_sheet_atom_A": 0.16, "cell_moment_muB": {"r²SCAN+rVV10": 0.02, "HSE06+D3(BJ)": 0.0, "rev-vdW-DF2": 0.0, "RPBE+D3(0)": 0.0}, "energy_of_deforming_the_sheet_alone_eV": 0.02}, "path": {"about": "In r²SCAN+rVV10 on the quicker settings and the coarser mesh, with the smearing's entropy. Here energies count from the first image, in which the gas is already near the sheet, at about -0.04 eV from the free gas. The images include the saddles that were climbed. The others are only roughly relaxed, on springs, and can lie a few per cent over those. Of two humps that mirror each other only one was climbed.", "saddles": [{"height_A": -0.11, "eV": -0.02}]}, "structures": {"about": "Cartesian positions in Å, from r²SCAN+rVV10, of the guest and then of 30 of the sheet's atoms about its way.", "cell": [[19.648, 0.0, 0.0], [-9.824, 17.016, 0.0], [0.0, 0.0, 14.0]], "empty": ["C -1.84 4.01 0.53", "C 1.84 -4.02 -0.53", "C 3.05 -4.62 -0.24", "C -0.60 4.66 0.37", "C 0.64 4.01 0.43", "C 4.38 -2.53 0.04", "C 4.40 0.42 -0.53", "C 5.53 -0.33 -0.24", "C 3.15 2.56 -0.45", "C 4.34 1.81 -0.38", "C 1.83 4.61 0.08", "C 3.08 3.89 -0.09", "C -4.40 -0.41 0.53", "C -3.08 -3.89 0.08", "C -1.83 -4.61 -0.08", "C -4.34 -1.81 0.37", "C -3.15 -2.56 0.44", "C -4.38 2.53 -0.05", "C -0.64 -4.01 -0.44", "C 0.60 -4.66 -0.37", "F -0.66 -2.74 -0.89", "F -2.04 -1.94 0.89", "F -3.31 0.21 1.01", "F -3.34 1.93 -0.65", "F -1.84 2.76 1.00", "F 0.66 2.74 0.88", "F 2.05 1.94 -0.90", "F 3.31 -0.21 -1.01", "F 3.34 -1.93 0.64", "F 1.84 -2.76 -1.01"], "well_before_the_top": ["C 0.68 -0.39 1.33", "H 1.54 0.14 1.73", "H 0.78 -0.45 0.24", "H -0.23 0.14 1.58", "H 0.65 -1.40 1.74", "C -1.84 4.01 0.53", "C 1.84 -4.02 -0.53", "C 3.05 -4.62 -0.24", "C -0.60 4.66 0.37", "C 0.64 4.01 0.44", "C 4.38 -2.53 0.04", "C 4.40 0.42 -0.53", "C 5.53 -0.34 -0.24", "C 3.15 2.56 -0.44", "C 4.34 1.81 -0.37", "C 1.83 4.61 0.08", "C 3.08 3.89 -0.08", "C -4.40 -0.42 0.53", "C -3.08 -3.89 0.08", "C -1.83 -4.61 -0.08", "C -4.34 -1.81 0.37", "C -3.15 -2.56 0.44", "C -4.38 2.53 -0.04", "C -0.64 -4.01 -0.44", "C 0.60 -4.66 -0.37", "F -0.66 -2.74 -0.89", "F -2.04 -1.94 0.89", "F -3.31 0.21 1.01", "F -3.34 1.93 -0.64", "F -1.83 2.76 1.01", "F 0.66 2.74 0.88", "F 2.04 1.94 -0.90", "F 3.31 -0.21 -1.02", "F 3.34 -1.93 0.64", "F 1.84 -2.76 -1.02"], "well_after_the_top": ["C -0.68 0.39 -1.32", "H -0.67 1.41 -1.71", "H 0.22 -0.13 -1.64", "H -1.56 -0.13 -1.71", "H -0.72 0.42 -0.24", "C -1.84 4.01 0.53", "C 1.84 -4.01 -0.53", "C 3.05 -4.62 -0.24", "C -0.60 4.66 0.37", "C 0.64 4.01 0.44", "C 4.38 -2.53 0.05", "C 4.40 0.41 -0.53", "C 5.53 -0.34 -0.24", "C 3.15 2.56 -0.43", "C 4.34 1.81 -0.37", "C 1.83 4.61 0.08", "C 3.08 3.89 -0.08", "C -4.40 -0.41 0.53", "C -3.08 -3.89 0.08", "C -1.83 -4.61 -0.08", "C -4.34 -1.81 0.37", "C -3.15 -2.56 0.44", "C -4.38 2.53 -0.04", "C -0.64 -4.01 -0.44", "C 0.60 -4.66 -0.37", "F -0.66 -2.74 -0.89", "F -2.04 -1.94 0.89", "F -3.31 0.21 1.01", "F -3.34 1.93 -0.64", "F -1.84 2.76 1.01", "F 0.66 2.74 0.90", "F 2.04 1.94 -0.88", "F 3.31 -0.21 -1.01", "F 3.34 -1.93 0.65", "F 1.84 -2.76 -1.01"], "top_of_the_path": ["C 0.07 -0.16 -0.10", "H 0.32 0.77 0.41", "H 0.67 -0.26 -0.99", "H -0.99 -0.15 -0.36", "H 0.26 -1.00 0.56", "C -1.83 4.02 0.57", "C 1.83 -4.02 -0.58", "C 3.05 -4.62 -0.28", "C -0.60 4.67 0.41", "C 0.65 4.03 0.51", "C 4.37 -2.53 -0.01", "C 4.40 0.43 -0.54", "C 5.53 -0.33 -0.25", "C 3.15 2.57 -0.40", "C 4.34 1.82 -0.35", "C 1.84 4.63 0.12", "C 3.08 3.91 -0.04", "C -4.40 -0.43 0.56", "C -3.08 -3.90 0.06", "C -1.84 -4.62 -0.10", "C -4.34 -1.82 0.38", "C -3.15 -2.58 0.44", "C -4.37 2.52 0.00", "C -0.65 -4.02 -0.48", "C 0.60 -4.67 -0.41", "F -0.69 -2.77 -0.96", "F -2.05 -1.98 0.92", "F -3.31 0.19 1.06", "F -3.32 1.92 -0.59", "F -1.82 2.77 1.06", "F 0.69 2.79 1.02", "F 2.03 1.97 -0.84", "F 3.31 -0.18 -1.04", "F 3.32 -1.93 0.58", "F 1.82 -2.78 -1.08"]}, "run_times": ["r²SCAN+rVV10 relaxations of the perfect sheet's unit in VASP, at eight lattice constants (2 atoms): 292 s on 8 vCPUs (AMD EPYC).", "starting structures, relaxed by the learned potential PET-MAD-S 1.6, 2 runs (122 atoms): 149 to 703 s each on 4 vCPUs (AMD EPYC).", "r²SCAN+rVV10 relaxation in VASP, with any trials of other spin states, 11 runs (122 to 127 atoms): 3,727 to 25,558 s each on 16 vCPUs (AMD EPYC, Intel Xeon).", "r²SCAN+rVV10 relaxation in VASP, with any trials of other spin states (5 atoms): 128 s on 8 vCPUs (AMD EPYC).", "a search for resting places and paths, by the learned potential PET-MAD-S 1.6 (127 atoms): 738 s on 8 vCPUs (AMD EPYC).", "r²SCAN+rVV10 relaxation of one image across its path, in VASP, 20 runs (127 atoms): 987 to 2,915 s each on 16 vCPUs (AMD EPYC, Intel Xeon).", "r²SCAN+rVV10 search for a saddle in VASP, with the guest's vibrations and any trials of other spin states there (127 atoms): 36,937 s on 16 vCPUs (AMD EPYC).", "single points in VASP, with any trials of other spin states, by r²SCAN+rVV10, rev-vdW-DF2, RPBE+D3(0), 4 runs (122 to 127 atoms): 25,932 to 45,002 s each on 16 vCPUs (AMD EPYC, Intel Xeon).", "single points in VASP, with any trials of other spin states, by r²SCAN+rVV10, HSE06+D3(BJ), 3 runs (122 to 127 atoms): 31,369 to 53,605 s each on 32 vCPUs (AMD EPYC, Intel Xeon).", "a hybrid's single point in VASP, with no result as it passed its time limit: 54,004 s on 32 vCPUs (AMD EPYC).", "single points in VASP, with any trials of other spin states, by r²SCAN+rVV10, HSE06+D3(BJ) (127 atoms): 50,148 s on 60 vCPUs (Intel Xeon).", "single points in VASP, with any trials of other spin states, by r²SCAN+rVV10 (122 atoms): 6,459 s on 16 vCPUs (AMD EPYC).", "the guest's vibrations by finite differences, in r²SCAN+rVV10, in VASP (5 atoms): 1,529 s on 8 vCPUs (AMD EPYC).", "single points in VASP, with any trials of other spin states, by r²SCAN+rVV10, rev-vdW-DF2, RPBE+D3(0) (5 atoms): 253 s on 8 vCPUs (AMD EPYC).", "single points in VASP, with any trials of other spin states, by r²SCAN+rVV10, HSE06+D3(BJ) (5 atoms): 240 s on 8 vCPUs (AMD EPYC).", "single points in VASP, with any trials of other spin states, by r²SCAN+rVV10 (5 atoms): 59 s on 8 vCPUs (Intel Xeon)."]}